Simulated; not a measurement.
{"formula": "Ca5TiSn4(BO3)10", "space_group": "P-1", "property": "spin–orbit splittings at the band edges", "method": {"name": "r²SCAN with spin–orbit coupling", "program": "dft", "known_error": "In our tests on 11 semiconductors with no atom heavier than tellurium, r²SCAN's split-off energies were typically 5% under the measured ones (in Carrier and Wei, arXiv:cond-mat/0403409), while its gaps are usually too narrow, and its spin splittings have had only one test against measurement (Sakano et al., arXiv:1205.3005)."}, "notes": ["The bands, and so the gap, were made self-consistent with spin–orbit coupling, with no atom moved.", "The crystal has an inversion, which with time reversal keeps every level twofold, so no band's spins are split.", "But for a few atoms, the crystal's cell is nearly 5 copies of a smaller one. The smaller cell's bands and phonon branches are folded into this one's zone, so a gap may be direct, or a state or mode lie at Γ, only by that folding.", "Coordinates of k are in the reciprocal axes of the conventional cell.", "The remaining notes are on the crystal's structure and ground state.", "In a wide-gap oxide of Ti, V, Nb, Ta, Mo or W, the gap in r²SCAN is typically 0 to 15% below the measured edge of absorption, by our tests."], "structure": {"cell": {"a": 4.857, "b": 6.029, "c": 18.91, "alpha": 96.89, "beta": 97.36, "gamma": 90.03}, "sites": [["Ca", "1a", 0, 0, 0], ["Ca", "2i", 0.2019, 0.8021, 0.4006], ["Ca", "2i", 0.4033, 0.6017, 0.8044], ["Ti", "1e", 0.5, 0.5, 0], ["Sn", "2i", 0.1039, 0.9011, 0.1995], ["Sn", "2i", 0.3016, 0.6986, 0.6014], ["B", "2i", 0.0437, 0.4754, 0.0936], ["B", "2i", 0.1499, 0.3299, 0.3028], ["B", "2i", 0.247, 0.2733, 0.4955], ["B", "2i", 0.3483, 0.1271, 0.7051], ["B", "2i", 0.4464, 0.076, 0.8976], ["O", "2i", 0.0333, 0.414, 0.8442], ["O", "2i", 0.0569, 0.1623, 0.443], ["O", "2i", 0.0681, 0.1418, 0.7092], ["O", "2i", 0.1303, 0.6539, 0.693], ["O", "2i", 0.1578, 0.633, 0.9565], ["O", "2i", 0.1601, 0.3848, 0.5564], ["O", "2i", 0.242, 0.2165, 0.2429], ["O", "2i", 0.2537, 0.9625, 0.8462], ["O", "2i", 0.2755, 0.9493, 0.1083], ["O", "2i", 0.3201, 0.4578, 0.0848], ["O", "2i", 0.3374, 0.4409, 0.356], ["O", "2i", 0.366, 0.1983, 0.9574], ["O", "2i", 0.4406, 0.0143, 0.6452], ["O", "2i", 0.4653, 0.7611, 0.2416], ["O", "2i", 0.474, 0.7444, 0.5099]], "relaxed_in": "r²SCAN", "starting_structure": "a calculated one from the Materials Project"}, "values": {"r²SCAN_gap_without_the_coupling_eV": 3.63, "r²SCAN_gap_with_the_coupling_eV": 3.63, "valence_top_at": "near k = (0.5, 0, −0.46)", "conduction_bottom_at": "Γ", "valence_spin_splitting_meV": 0, "valence_spin_splitting_coefficient_α_eV_Å": 0, "conduction_spin_splitting_meV": 0, "conduction_spin_splitting_coefficient_α_eV_Å": 0}, "ground_state": {"method": "r²SCAN", "program": "dft", "energy_above_hull_meV_per_atom": 3, "magnetic_order": "none"}, "notes_on_the_results": {"notes": ["Without the coupling, the conduction edge at Γ has three levels within 96 meV. With it, the second pair of levels there lies 38 meV higher than the first, and the third 103 meV higher. The closest fit to one threefold level has a split-off energy of 33 meV. That doesn't count as a value, since unrelated levels can fit so small an energy by chance.", "Without the coupling, the valence edge isn't a threefold level that lies clear of the other bands, so it gets no split-off energy."]}, "run_times": {"this_property": ["r²SCAN+SOC single point with band energies (50 atoms, 18 k-points, with a search for the band edges over many further k-points): 63 s on 16 vCPUs (AMD EPYC)."]}}